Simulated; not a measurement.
{"formula": "SrPtGeO5", "space_group": "C2/c", "property": "spin–orbit splittings at the band edges", "method": {"name": "r²SCAN with spin–orbit coupling", "program": "dft", "known_error": "In our tests on 11 semiconductors with no atom heavier than tellurium, r²SCAN's split-off energies were typically 5% under the measured ones (in Carrier and Wei, arXiv:cond-mat/0403409), while its gaps are usually too narrow, and its spin splittings have had only one test against measurement (Sakano et al., arXiv:1205.3005)."}, "notes": ["The bands, and so the gap, were made self-consistent with spin–orbit coupling, with no atom moved.", "The crystal has an inversion, which with time reversal keeps every level twofold, so no band's spins are split.", "Coordinates of k are in the reciprocal axes of the conventional cell."], "caution": "The crystal's structure or ground state is in some doubt; see the notes after the results.", "structure": {"cell": {"a": 6.787, "b": 9.234, "c": 7.28, "beta": 115.48}, "sites": [["Sr", "4e", 0, 0.3403, 0.25], ["Pt", "4a", 0, 0, 0], ["Ge", "4e", 0, 0.6944, 0.25], ["O", "4e", 0, 0.085, 0.25], ["O", "8f", 0.1033, 0.2029, 0.6077], ["O", "8f", 0.1911, 0.4263, 0.9293]], "relaxed_in": "r²SCAN", "starting_structure": "a calculated one from the Alexandria database"}, "values": {"r²SCAN_gap_without_the_coupling_eV": 0.51, "r²SCAN_gap_with_the_coupling_eV": 0.61, "valence_top_at": "near k = (0, 0.5, 0)", "conduction_bottom_at": "zone-boundary point k = (0, 1, 0)", "valence_spin_splitting_meV": 0, "valence_spin_splitting_coefficient_α_eV_Å": 0, "conduction_spin_splitting_meV": 0, "conduction_spin_splitting_coefficient_α_eV_Å": 0}, "ground_state": {"method": "r²SCAN", "program": "dft", "energy_above_hull_meV_per_atom": 34, "magnetic_order": "none"}, "notes_on_the_results": {"notes": ["Without the coupling, neither edge is a threefold level that lies clear of the other bands, so no split-off energy is given.", "The remaining notes are on the crystal's structure and ground state.", "In our tests on compounds of Rh, Ir, Pd, Pt or Au with oxygen or a halogen, so narrow a gap in r²SCAN was typically 45 to 65% narrower than HSE06's, which may itself be too wide."]}, "run_times": {"this_property": ["r²SCAN+SOC single point with band energies (16 atoms, 84 k-points, with a search for the band edges over many further k-points): 21 s on 16 vCPUs (AMD EPYC)."]}}